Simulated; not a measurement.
{"formula": "ErPt3", "space_group": "Pm-3m", "property": "Raman spectrum", "method": {"name": "harmonic modes at Γ, from force constants by perturbation theory in r²SCAN", "program": "Our DFT code, with our own scripts for the modes and their symmetries", "known_error": "In our tests on 8 metals, half of 23 measured Raman lines were met within 2.1%, but three were 13 to 15% off."}, "notes": ["The k-points can move a metal's low modes far: in our tests a denser mesh raised one by half in one metal, and made a large imaginary one real in another.", "Our tests of these vibrations against measurement had no crystal with a partly filled 4f shell in the core.", "The values leave out spin–orbit coupling.", "The remaining notes are on the crystal's structure and ground state.", "Er is calculated as trivalent, with its 4f electrons held in the core, so their moment and levels are left out. Its PAW file is pslibrary's, regenerated with an added f projector that was set by agreement with VASP.", "The ground state's values with spin–orbit coupling are our DFT code's without it, plus the changes that VASP finds in r²SCAN, since our DFT code can't add it with our PAW files that hold 4f electrons in the core."], "structure": {"cell": {"a": 4.066}, "sites": [["Er", "1a", 0, 0, 0], ["Pt", "3c", 0, 0.5, 0.5]], "relaxed_in": "r²SCAN", "starting_structure": "a measured one from the Crystallography Open Database"}, "values": {"lines_allowed_by_symmetry": 0, "strongest_line_cm-1": null, "strongest_line_percent_of_area": null, "strongest_line_efficiency_1e-9_per_cm_per_sr": 0, "total_efficiency_1e-9_per_cm_per_sr": 0, "lines": [], "optical_modes_by_where_symmetry_allows_them": {"infrared": "2T1u", "neither Raman nor infrared": "T2u"}}, "ground_state": {"method": "r²SCAN", "program": "our DFT code", "energy_above_hull_meV_per_atom": 0, "magnetic_order_without_4f_moments": "none"}, "notes_on_the_results": {"notes": ["There is no first-order Raman line. Weaker scattering by pairs of phonons isn't calculated.", "A separate calculation of its harmonic spectrum, by frozen waves, found no imaginary mode at its own wavevectors."]}, "run_times": {"this_property": ["Our DFT code, r²SCAN DFPT Γ-point phonons with their ground state (4 atoms, 3,456 k-points): 1.8 min on 16 vCPUs (AMD EPYC)."]}}